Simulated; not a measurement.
{"formula": "VOF2", "space_group": "P2_1/c", "property": "magnetic ground state among collinear orders", "method": {"name": "r²SCAN+U (U = 1 eV on V)", "program": "dft", "known_error": "On oxides and halides with a U in our tests, it told rightly whether a magnet has a net moment or is an antiferromagnet in 158 of 184, missed measured ordered moments by 0.3 μB on average, and gave an order to 10 of 11 that really have none. Its competing phases and elements may have used any of our builds. Put on one zero, their energies agreed within 0.13 meV per atom in nine of ten, but about one magnetic run in fifty ended in another state."}, "notes": ["The moments are spins alone, and a site's is that within a sphere whose radius is about 0.4 of its atom's shortest bond.", "In our tests on five chlorides and bromides, the gap in r²SCAN with a U was up to 1.5 eV too narrow. We have tested no fluoride, whose gap may be several eV too narrow.", "A U can give moments to a compound with one d electron that really has none, as it does the metal SrVO₃, and VO₂, whose ions really pair."], "caution": "Some of these results are doubtful; see the notes after them.", "structure": {"cell": {"a": 5.275, "b": 5.094, "c": 7.361, "beta": 93.58}, "sites": [["V", "4e", 0.2498, 0.2309, 0.2113], ["O", "4e", 0.2502, 0.1645, 0.9978], ["F", "4e", 0.0638, 0.5676, 0.7964], ["F", "4e", 0.4386, 0.558, 0.2036]], "relaxed_in": "r²SCAN+U (U = 1 eV on V)", "starting_structure": "a calculated one from the Alexandria database"}, "values": {"magnetic_order": "antiferromagnetic", "kind_of_order_is_decided_in_this_method": true, "net_moment_μB_per_formula_unit": 0.0, "site_moments_μB": {"V": [0.74, -0.74], "O": [0.13, -0.13]}, "list_of_orders": [{"order": "the ground state's order (spins opposed in none of the other V–V pairs at 3.69 Å, all of the bridged V–V pairs at 3.69 Å and all of the V–V pairs at 3.73 Å)", "energy_meV_per_magnetic_atom": -6.7}, {"order": "spins opposed in all of the other V–V pairs at 3.69 Å, all of the bridged V–V pairs at 3.69 Å and all of the V–V pairs at 3.73 Å", "energy_meV_per_magnetic_atom": -6.1}, {"order": "spins opposed in none of the other V–V pairs at 3.69 Å, none of the bridged V–V pairs at 3.69 Å and all of the V–V pairs at 3.73 Å", "energy_meV_per_magnetic_atom": -4.0}, {"order": "parallel spins", "energy_meV_per_magnetic_atom": 0}]}, "ground_state": {"method": "r²SCAN+U", "program": "dft", "energy_above_hull_meV_per_atom": 27}, "notes_on_the_results": {"notes": ["By their coarse meshes of k-points, the list's energies can be several meV off.", "The crystal lies 27 meV per atom above another structure of this formula, one from our own calculations in space group Cc.", "Spins are opposed in half of the V–V pairs at 3.69 Å and in all at 3.73 Å. The spins form alternating (100) layers, 2.6 Å apart. The pairs that F bridges at over 140° are V–F–V at 3.69 Å (144°) and 3.73 Å (149°), all opposed.", "This is the lowest state found from 15 collinear starts. The list's distances and energies, per V, are from rougher runs with fewer k-points, on the structure relaxed from parallel spins. With the full k-points, and relaxed only where that promised a gain, this state lies 6.7 meV per V below parallel spins. Relaxing this order promised next to no gain, so its structure is the one to which the parallel start relaxed. The list leaves out further states, from −3.6 up.", "The electrons with a U may settle in several states, and this is the lowest that a search found in this cell."]}}